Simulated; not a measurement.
{"material": "amorphous Si₆₂Al₂₆Li₁₂ oxide", "nominal_atomic_percent": {"Al": 9.67, "Li": 4.46, "O": 62.83, "Si": 23.05}, "how_its_cells_were_made": "The learned potential PET-MAD-S 1.6 cooled 6 melts of about 100 atoms (starting temperature 4200 to 4500 K) at 120 K/ps, with its pressure corrected to DFT's, to 45% of their starting temperature, and then to 300 K in a few ps. VASP, in r²SCAN+rVV10 without spin, then relaxed each glass's atoms and volume at 0 K. Springs kept the hot anions from pairing. So fast a quench leaves more disorder than a real glass has, and the composition may really crystallise or unmix.", "cell": "Number 3 of 6. One cell's values scatter about the glass's.", "atoms_in_the_cell": {"Al": 10, "Li": 4, "O": 63, "Si": 23}, "structure": {"method": "A learned potential's quench, last relaxed in r²SCAN+rVV10 by our DFT code.", "cubic_cell_side_angstrom": 11.042, "positions_angstrom": {"Al": [[5.1, 5.34, 9.16], [0.07, 2.06, 4.77], [3.91, 1.34, 7.3], [3.9, 5.86, 3.74], [2.79, 4.49, 10.45], [2.59, 9.56, 1.96], [7.98, 3.41, 8.65], [7.33, 6.07, 6.95], [2.87, 8.85, 4.88], [8.87, 0.49, 5.95]], "Li": [[2.2, 3.66, 3.35], [7.68, 8.75, 6.73], [8.39, 4.15, 5.68], [0.02, 0.12, 2.92]], "O": [[8.11, 3.34, 3.78], [9.4, 7.02, 3.34], [7.52, 4.17, 10.13], [7.74, 8.63, 10.37], [3.26, 5.28, 8.9], [5.27, 0.16, 7.89], [3.03, 1.06, 8.77], [10.16, 10.51, 5.46], [1.19, 8.69, 5.2], [3.05, 9.42, 8.64], [5.68, 5.05, 7.46], [1.95, 3.04, 10.19], [4.46, 4.75, 4.98], [9.95, 2.0, 6.18], [2.05, 5.45, 6.51], [7.7, 1.0, 4.81], [4.76, 6.02, 2.22], [9.5, 2.56, 8.79], [0.74, 0.71, 10.26], [9.74, 8.09, 5.88], [7.53, 0.11, 9.66], [5.75, 8.85, 8.55], [2.25, 5.53, 3.17], [3.19, 1.62, 3.16], [8.76, 5.68, 1.02], [9.63, 10.36, 0.16], [8.78, 3.04, 1.2], [3.87, 7.37, 4.66], [6.56, 4.3, 1.48], [2.86, 10.14, 3.68], [0.86, 1.96, 7.95], [3.43, 0.78, 5.73], [10.91, 5.9, 5.14], [2.29, 5.64, 0.53], [0.47, 9.49, 7.54], [4.96, 1.24, 1.09], [7.86, 10.79, 7.17], [3.96, 7.02, 7.3], [0.19, 6.56, 1.6], [4.09, 3.57, 1.98], [6.9, 10.45, 0.98], [7.81, 7.34, 8.1], [4.25, 9.83, 1.57], [10.9, 4.23, 7.17], [5.76, 2.03, 3.41], [5.94, 6.65, 9.86], [4.61, 4.54, 10.75], [1.03, 3.51, 4.94], [6.26, 7.41, 6.08], [1.03, 10.33, 1.41], [10.2, 4.51, 2.84], [10.24, 1.93, 3.24], [1.57, 7.28, 8.41], [8.16, 4.59, 7.45], [4.12, 9.26, 6.07], [4.19, 3.01, 7.05], [1.13, 0.77, 4.42], [6.46, 3.26, 5.64], [2.35, 7.88, 2.12], [4.84, 10.5, 10.28], [8.25, 5.99, 5.41], [6.88, 2.13, 8.14], [0.8, 9.16, 10.11]], "Si": [[1.68, 1.69, 9.34], [2.71, 0.61, 4.34], [8.01, 10.15, 10.84], [4.74, 7.77, 6.08], [9.34, 3.15, 2.71], [5.28, 10.72, 0.76], [9.55, 6.76, 4.94], [5.12, 4.02, 6.25], [4.55, 2.08, 2.38], [4.58, 9.94, 8.82], [2.63, 6.27, 7.75], [10.95, 9.21, 6.02], [0.25, 10.4, 11.0], [10.54, 2.72, 7.62], [7.93, 4.32, 0.61], [6.84, 7.83, 9.27], [0.71, 4.78, 5.91], [6.93, 0.55, 8.23], [1.79, 6.41, 1.85], [1.49, 8.88, 8.66], [5.04, 4.75, 1.31], [6.97, 2.35, 4.4], [9.86, 5.98, 2.18]]}}, "density": {"method": "The volume that VASP's r²SCAN+rVV10 gave after the learned potential's quench.", "known_error": "It was 4% from the measured density (root mean square) in 45 oxide glasses and dense films.", "g_per_cm3": 2.41}, "thermal_conductivity": {"method": "Calculated by the harmonic theory of Allen and Feldman, in r²SCAN+rVV10 without spin, by our plane-wave PAW DFT code. That relaxed the cell's atoms again at its volume, to 0.003 eV/Å, and found its force constants by perturbation theory, at 500 eV and Γ. They were interpolated to 4×4×4 wavevectors, with the long-ranged forces of the Born charges. A mode's diffusivity sums its couplings to the others by the heat flux, and we gave that sum's delta function a Gaussian's standard deviation of 1.5 meV, which is four spacings of the lower half of the modes. The modes have Bose–Einstein statistics, and the structure is frozen at every temperature. Anharmonicity, the long free paths of sound waves, any electrons' heat and a film's interfaces are left out.", "known_error": "It usually reads low, and it failed its check on films. For about 55 bulk oxide glasses at room temperature, it gave a median 0.8 of the measured value, and 0.65 to 1.1 for eight in ten. About a quarter of those were measured as diffusivities, which we multiplied by our own heat capacities. For 19 oxide and nitride films the median was 0.8 too, but that range was 0.5 to 1.6, and it predicted the changes between one laboratory's films no better than assuming none. In–Zn and In–Ga–Zn oxides read 0.45 to 0.75, and no oxide of Hf or Zr could be checked. Other temperatures are nearly unchecked, and the cold values can be much lower still, as Si₃N₄'s was at 100 K.", "at_300_k_w_per_m_k": 1.05, "along_x_y_and_z_at_300_k_w_per_m_k": [1.13, 1.02, 1.01], "by_temperature_w_per_m_k": {"100 K": 0.493, "150 K": 0.708, "200 K": 0.861, "250 K": 0.972, "300 K": 1.05, "400 K": 1.17, "500 K": 1.23, "600 K": 1.28}}, "dielectric_response": {"method": "Perturbation theory in r²SCAN+rVV10 by our DFT code, on a shifted 2×2×2 mesh, with the ions' part from the harmonic modes at Γ. One soft mode can dominate that part in a cell.", "known_error": "These weren't themselves checked against measurements. In 356 oxide cells both constants were a median 2% above those of a method in VASP, whose static constant erred by about 25% against measured oxides. That one was 1.6 to 1.8 times too high for five of nine films with much La or Zr, and only 0.4 to 0.6 of the four highest measured constants, those of Nb₂O₅, SrTa₂O₆, LaLuO₃ and a bismuth borate.", "electronic_dielectric_constant": 2.31, "static_dielectric_constant": 5.07, "mean_born_charges_e": {"Al": 2.69, "Li": 1.07, "O": -1.66, "Si": 3.19}}, "run_times": ["r²SCAN+rVV10 relaxation, perturbation theory with a field and Allen–Feldman sums in our DFT code (100 atoms): 440 s on 16 vCPUs (AMD EPYC)."]}